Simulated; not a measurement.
{"formula": "V3NiC", "space_group": "P2_1/m", "property": "relaxed structure and formation energy", "method": {"name": "r²SCAN", "program": "dft", "known_error": "On magnetic metals in our tests, it missed measured formation enthalpies by 0.08 eV per atom and volumes by 2% on average. Its competing phases and elements may have used any of our builds. Put on one zero, their energies agreed within 0.13 meV per atom in nine of ten, but about one magnetic run in fifty ended in another state."}, "notes": ["A learned potential took the relaxation's first steps, and DFT finished it. No distortion of lower symmetry was looked for, except any that an order of spins or orbitals brings, so the crystal may be unstable against one.", "The hull is built from a list of measured and predicted phases of these elements, in the same method. Most of those were relaxed by a learned potential and then loosely by DFT, which in a few left the potential's cell as it was.", "In our tests the cohesive energies of 22 transition metals missed by 0.4 eV per atom on average, and a compound carries its elements' errors in proportion.", "The states at the Fermi level are averaged over about 0.1 eV.", "A label such as V1 counts that element's sites, in the structure's order.", "The formation energy is relative to bcc V, ferromagnetic fcc Ni and graphite.", "Our list of phases has no other structure of this formula, so none was compared."], "caution": "Some of these results are doubtful; see the notes after them.", "structure": {"cell": {"a": 5.452, "b": 2.874, "c": 7.721, "beta": 110.66}, "sites": [["V", "2e", 0.1038, 0.25, 0.418], ["V", "2e", 0.3099, 0.25, 0.8409], ["V", "2e", 0.8173, 0.25, 0.8639], ["Ni", "2e", 0.5488, 0.25, 0.3832], ["C", "2e", 0.9334, 0.25, 0.1406]], "relaxed_in": "r²SCAN", "before_relaxation": {"source": "a calculated one from the Alexandria database", "space_group": "P2_1/m", "cell": {"a": 5.504, "b": 2.887, "c": 7.774, "beta": 110.65}, "sites": [["V", "2e", 0.1029, 0.25, 0.417], ["V", "2e", 0.3107, 0.25, 0.8424], ["V", "2e", 0.8182, 0.25, 0.8647], ["Ni", "2e", 0.5484, 0.25, 0.3814], ["C", "2e", 0.9334, 0.25, 0.1408]]}}, "values": {"formation_energy_eV_per_atom": -0.314, "energy_above_hull_meV_per_atom": 118, "cohesive_energy_eV_per_atom": 5.57, "band_gap_eV": 0.0, "states_at_fermi_level_per_eV_per_atom": 0.77, "unenhanced_sommerfeld_coefficient_mJ_per_K2_per_mol_of_atoms": 1.82, "density_g_per_cm3": 6.56, "volume_Å3_per_atom": 11.32, "magnetic_order": "ferromagnetic", "kind_of_order_is_decided_in_this_method": false, "net_moment_μB_per_formula_unit": 0.21, "dimensions_of_bonding": 3, "is_polar": false, "nearest_neighbours_Å": {"V–C": 1.99, "V–Ni": 2.44}, "neighbours": {"V1": "1 C at 2.01 Å, 4 Ni (2 at 2.44, 1 at 2.53 and 1 at 2.94 Å) and 9 V (2 at 2.44 and 7 at 2.77 to 3.06 Å)", "V2": "2 C at 2.00 Å (92° apart), 2 Ni at 2.57 Å and 11 V at 2.71 to 3.06 Å", "V3": "3 C (2 at 1.99 and 1 at 2.00 Å), 2 Ni at 2.65 Å and 10 V at 2.71 to 2.98 Å", "Ni": "8 V at 2.44 to 2.94 Å and 4 Ni (2 at 2.51 and 2 at 2.87 Å)", "C": "6 V (2 at 1.99, 3 at 2.00 and 1 at 2.01 Å) [CV₆ octahedron, angles 87 to 96°]"}, "lowest_mixture_of_other_formulas": [{"formula": "V4Ni2C", "space_group": "Fd-3m", "share_of_atoms": 0.7, "formation_energy_eV_per_atom": -0.372, "structure_is_by_analogy": true}, {"formula": "V2C", "space_group": "Pnma", "share_of_atoms": 0.3, "formation_energy_eV_per_atom": -0.572, "structure_is_by_analogy": true}], "energy_above_that_mixture_meV_per_atom": 118}, "notes_on_the_results": {"notes": ["Through its 1 C, V1 shares corners with 5 V (V–C–V 88 to 172°). Through its 2 C, V2 shares an edge with 1 V, and corners with 8 V (V–C–V 90 to 177°). Through its 3 C, V3 shares edges with 3 V, and corners with 9 V (V–C–V 88 to 177°). That count leaves out Ni.", "The V₂C in the mixture lies 9 meV per atom below a measured form, which is in space group Pbcn (COD 1533881).", "The magnetic order is undecided, since the lowest states are too close to rank with confidence. DFT often gives a metal weak moments that the real one lacks, so this one's may not be real."]}, "run_times": {"relaxation_and_ground_state": ["The learned potential PET-OMat, first guess at the structure, which DFT may not use (10 atoms): 9 s on 4 vCPUs (AMD EPYC).", "r²SCAN single point, 2 runs (10 atoms): 7 s (288 k-points, light settings) and 8 s (96 k-points, spin-polarised) on 4 vCPUs (AMD EPYC).", "r²SCAN single point, 9 runs (10 atoms): from 9 s (288 k-points, spin-polarised, light settings) to 48 s (770 k-points, spin-polarised) on 16 vCPUs (Intel Xeon), summing to 3.0 min.", "r²SCAN relaxation, 2 runs (10 atoms): 20 s (330 k-points, spin-polarised, 7 steps) and 28 s (770 k-points, 6 steps) on 16 vCPUs.", "r²SCAN single point with band energies (10 atoms, 770 k-points, bands at 530 k-points, spin-polarised): 42 s on 16 vCPUs (Intel Xeon).", "Together these used 74 vCPU-minutes."]}}